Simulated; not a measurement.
{"step": "Zr(N(CH3)2)* → Zr* + N(CH3)2*", "face": "ZrSi₂(021)", "about": "Part of a network of reactions for the thermal atomic layer deposition of ZrSi2 on itself. The slab was cut from the crystal at rev-vdW-DF2's lattice (a = 3.698, b = 14.789, c = 3.674 Å), and is 8.9 Å thick, with its lowest 56% of atoms held and Si outermost. In rev-vdW-DF2 it had the lowest surface energy, by only 2.8%, of 36 endings of 9 low-index faces that aren't polar, each in its smallest cell, at chemical potentials midway between those of the film's equilibria with its two neighbouring solids. In rev-vdW-DF2's tests of this slab with Cl, CO and an adatom, a finer k-mesh than the energies' moved an energy of adsorption by up to 0.02 eV (1.3%), a wider cell (where the site was the same) by 0.03 eV (2.3%), and more held layers by 0.10 eV (7.1%), where the percentages are of those energies' mean size. By rev-vdW-DF2's static energies this ending would take up more Si even at the film's Si-poor limit, so a lone fragment here binds to a face that would probably be partly covered.", "method": "Plane-wave PAW DFT in our DFT code. rev-vdW-DF2 made the structures and vibrations, from starts that learned potentials proposed, and r²SCAN+rVV10, optB88-vdW and RPBE are single points on those structures. optB88-vdW is close kin to rev-vdW-DF2, so their agreement shows little, and RPBE has no dispersion, so it binds large fragments too weakly. A star marks what is adsorbed. Each fragment is alone in its cell on a clean face, where a film that grows is crowded and rough. Energies are electronic, with no zero-point energy unless they say so. The slab is Zr18Si36, with its lowest 30 atoms held, in a cell of 0.92 nm² by 27.5 Å, with a dipole correction. Its k-mesh is 2×2 shifted for structures and 3×3 for energies, which are extrapolated from a Gaussian smearing of 0.2 eV. Each energy had a search for lower electronic states. rev-vdW-DF2's also tested for a magnet, and the other methods have spin only where it found one. Wavenumbers are with the slab held still, so by the reduced mass the stretch of a bond to one of its atoms is too low, by up to about half where that atom is much the lighter. Reactants and products are each at their lowest found, and apart, from runs that aren't among those timed here. Atoms count as bonded within 1.22 times the sum of their covalent radii plus 0.1 Å, and hollows of different stacking aren't told apart.", "search": "The learned potential PET-MAD began 18 scans and 40 guesses with the bonds half made, and refined the lowest, which it also tried at 24 other places. Another learned potential climbed from 32 copies of the lowest tops. DFT tried 3 of the lowest paths, and a lower one may exist. Moves between sites and conformers are taken to be faster than the step. One calculator jumped between all these structures, which is the likely cause of any warning on its trajectory's energy.", "known_errors": ["Against 15 barriers of small molecules on Ru, Rh, Ir and NiAl, derived from measurements (three are those of functionals that match molecular beams, one of them RPBE), the mean absolute error was 0.41 eV (46% of the mean size) in rev-vdW-DF2, 0.50 (55%) in r²SCAN+rVV10, 0.35 (39%) in optB88-vdW and 0.16 (18%) in RPBE. On average rev-vdW-DF2 put the 7 from the gas 0.56 eV (77%) too low, the 5 splittings on the surface 0.29 eV (31%) too low and the 3 recombinations 0.28 eV (22%) too high. In rev-vdW-DF2, 29 differences between them of over 0.2 eV (0.87 on average) were 58% off, and 86% had the right sign. So rev-vdW-DF2 missed our pass mark (0.2 eV and 25%, with differences under 50% off and 85% right in sign). RPBE met it. Trends between faces are barely tested. No measured case had a halogen, a precursor or a large ligand, or was on Mo or a silicide.", "In all 26 whole reactions that were checked against tabulated enthalpies (of metal halides, carbonyls and RuO₄), all four methods put the way from the gaseous precursor to the film too far uphill, by a mean 1.6 to 1.9 eV a molecule (47% to 57% of the mean size). Their spread doesn't show this error, and how it's shared among the steps is unknown.", "A random 162 steps were searched again on PET-MAD alone, about three times as hard and from another seed. In rev-vdW-DF2 its top was over 0.1 eV lower (about 14% of a typical barrier) in 24, and that much higher in 11. Only 10 of the lower ones were converged saddles that lead to the products, and those were at most 0.5 eV lower.", "As a test of the program alone, VASP made r²SCAN+rVV10 single points on the same structures for 1099 steps of smaller fragments without spin. Its barriers differed from our DFT code's by a mean 0.004 eV (0.6% of their mean size), and by at most 0.03."], "outcome": "The top is a saddle that was converged on DFT's forces, with a negative curvature along its mode. DFT relaxations from its two sides gave the structures before and after it. Those could stop at 0.05 eV/Å, so either may be a shelf and no true minimum.", "top_above_the_reactants_eV": {"rev-vdW-DF2": 1.39, "r²SCAN+rVV10": 1.47, "optB88-vdW": 1.41, "RPBE": 1.73, "range": "0.34 eV, 23% of their mean size (0.08 eV without RPBE)"}, "reaction_energy_eV": {"rev-vdW-DF2": 0.05, "r²SCAN+rVV10": 0.03, "optB88-vdW": 0.12, "RPBE": 0.55, "range": "0.52 eV, 277% of their mean size (0.09 eV without RPBE)", "signs": "too near zero to tell"}, "rates": {"about": "By transition-state theory, at kT/h over the highest in free energy of the top and the two sides, with no tunnelling, diffusion or count of equivalent paths. Where two fragments meet, a constant is per site, and is to be multiplied by both coverages. The adsorbate's atoms vibrate harmonically on a rigid slab, with imaginary modes and those under 50 cm⁻¹ raised to that, which understates the entropy of what is loosely bound.", "°C": [200, 300, 400], "forward": {"rev-vdW-DF2_zero_point_change_to_the_top_eV": 0.0, "rev-vdW-DF2_prefactor_over_the_top_at_300_°C_per_s": "2.8e+11", "log10_rate_constant_per_s": {"rev-vdW-DF2": [-3.4, -0.8, 1.0], "r²SCAN+rVV10": [-4.3, -1.5, 0.4], "optB88-vdW": [-3.6, -1.0, 0.9], "RPBE": [-7.0, -3.8, -1.5], "range": [3.6, 3.0, 2.5], "range_without_RPBE": [0.9, 0.7, 0.6]}}, "backward": {"rev-vdW-DF2_zero_point_change_to_the_top_eV": -0.04, "rev-vdW-DF2_prefactor_over_the_top_at_300_°C_per_s": "2.2e+13", "log10_rate_constant_per_s": {"rev-vdW-DF2": [-0.5, 1.9, 3.7], "r²SCAN+rVV10": [-1.6, 1.1, 2.9], "optB88-vdW": [0.1, 2.4, 4.1], "RPBE": [1.2, 3.4, 4.9], "range": [2.8, 2.3, 2.0], "range_without_RPBE": [1.7, 1.3, 1.2]}}}, "in_rev-vdW-DF2": {"apart": {"Zr(N(CH3)2)*": "Zr to 4 Si and 2 Zr", "Zr*": "Zr to 4 Si and 3 Zr", "N(CH3)2*": "N to 1 Si and 1 Zr"}, "along_the_path": {"before": {"eV_against_the_top_on_the_structures_mesh": -0.82, "parting_Zr1–N6_Å": 2.29, "bonded": "Zr to 4 Si and 3 Zr; N to 1 Si"}, "top": {"eV_against_the_top_on_the_structures_mesh": 0.0, "parting_Zr1–N6_Å": 3.46, "bonded": "Zr to 4 Si and 3 Zr; N to 1 Si"}, "after": {"eV_against_the_top_on_the_structures_mesh": -0.11, "parting_Zr1–N6_Å": 3.91, "bonded": "Zr to 4 Si and 3 Zr; N to 1 Si and 1 Zr"}}, "at_the_top": {"bonds_to_the_slab_Å": {"Zr1–Si(s)": [2.58, 2.61, 2.69, 3.03], "Zr1–Zr(s)": [2.98, 2.99, 3.72], "N6–Si(s)": [1.81]}, "own_bonds_Å": {"C2–N6": 1.46, "N6–C7": 1.46}, "bader_charge_e": 0.22, "bader_charges_e": {"Zr1": 0.96, "C2": 0.32, "N6": -1.37, "C7": 0.33}, "work_function_eV": {"clean": 4.95, "with_it": 3.75}, "d_band_centre_of_the_bonded_atoms_when_clean_eV": 1.3, "largest_move_of_a_slab_atom_Å": 0.34, "wavenumbers_cm-1": "118i 63 97 125 140 161 181 216 249 260 319 501 920 1031 1067 1106 1130 1215 1380 1402 1404 1419 1431 1450 2840 2849 2909 2916 2990 3004", "structure_Å": "Zr1 0.00 0.00 0.60; C2 2.60 2.67 2.13; H3 1.90 2.43 2.95; H4 3.47 3.20 2.56; H5 2.10 3.34 1.43; N6 3.03 1.44 1.46; C7 3.57 0.50 2.43; H8 2.85 0.32 3.25; H9 3.80 -0.47 1.95; H10 4.50 0.89 2.87; Si(s) 0.40 -0.29 -2.05; Zr(s) 2.73 -1.77 -1.22; Zr(s) -0.04 2.43 -1.15; Zr(s) -2.26 -0.80 -1.18; Si(s) 0.04 -2.39 -0.37; Si(s) 2.33 0.92 -0.14; Si(s) -2.45 1.72 0.08"}}, "run_times": ["a search for a fragment's poses with the learned potential PET-MAD (64 atoms): 673 s on 16 vCPUs (Intel Xeon).", "a search for a step's saddles with the learned potential PET-MAD (64 atoms): 788 s on 16 vCPUs (Intel Xeon).", "rev-vdW-DF2 search for a saddle and its ends in our DFT code, with the learned potential PET-MAD choosing the steps, 2 runs (64 atoms): 400 to 1,526 s each on 16 vCPUs (AMD EPYC, Intel Xeon).", "rev-vdW-DF2 relaxation of a slab in our DFT code (54 atoms): 18 s on 16 vCPUs (AMD EPYC).", "rev-vdW-DF2 single point on a slab in our DFT code, with a search for lower electronic states, 3 runs (54 to 64 atoms): 10 to 330 s each on 16 vCPUs (AMD EPYC, Intel Xeon).", "r²SCAN+rVV10 single point on a slab in our DFT code, with a search for lower electronic states, 2 runs (54 to 64 atoms): 79 to 227 s each on 16 vCPUs (Intel Xeon).", "optB88-vdW single point on a slab in our DFT code, with a search for lower electronic states, 2 runs (54 to 64 atoms): 75 to 121 s each on 16 vCPUs (Intel Xeon).", "RPBE single point on a slab in our DFT code, with a search for lower electronic states, 2 runs (54 to 64 atoms): 25 to 42 s each on 16 vCPUs (AMD EPYC, Intel Xeon).", "searches for saddles and their ends with a learned potential, and not DFT (64 atoms): 43 s on one shared H100.", "rev-vdW-DF2 force constants of an adsorbate by finite differences in our DFT code, 2 runs (64 atoms): 302 to 487 s each on 16 vCPUs (AMD EPYC, Intel Xeon)."]}